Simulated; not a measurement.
{"formula": "BaAs2O6", "space_group": "C2/c", "property": "point defect", "of": {"defect": "Si on As's site", "site": ["As", "4e", 0, 0.5344, 0.25]}, "method": {"name": "r²SCAN supercell at one k-point, searched from several starting structures in PBEsol, corrected for its size, and set against HSE06's band edges", "program": "VASP 6.6.1, with our DFT code for the band edges and the permittivity, and pydefect 0.10.1 for the correction", "known_error": "Twenty-four acceptors' levels were 0.26 eV from measured ones on average, and mostly too deep, and localised holes were up to 0.8 eV too deep; formation energies were 0.5 eV off for Schottky and Frenkel pairs, nearly all in halides, and a like calculation of neutral oxygen vacancies was 0.8 eV off."}, "notes": ["The remaining notes are on the crystal's structure and ground state.", "A real form can lie above another if it is made at high pressure or temperature. DFT can also misrank two forms, as r²SCAN puts rutile above anatase, and hcp Co above bcc.", "The gap in r²SCAN is typically 20 to 30% too narrow, by our tests."], "caution": "Some of these results are doubtful; see the notes after them.", "structure": {"cell": {"a": 7.358, "b": 17.848, "c": 4.991, "beta": 128.47}, "sites": [["Ba", "4e", 0, 0.1442, 0.25], ["As", "4e", 0, 0.5344, 0.25], ["As", "4e", 0, 0.6878, 0.25], ["O", "8f", 0.1443, 0.2678, 0.6459], ["O", "8f", 0.1776, 0.4695, 0.6059], ["O", "8f", 0.1834, 0.3844, 0.0374]], "relaxed_in": "r²SCAN", "starting_structure": "a calculated one from the Materials Project"}, "values": {"host_band_gap_eV": 5.0, "stable_charges": [0, -1], "further_charges_may_be_stable": true, "transition_levels": [{"charges": "0/-1", "above_valence_band_eV": 1.47, "below_conduction_band_eV": 3.53, "kind": "hole localised at the defect"}], "formation_energy_with_fermi_level_at_valence_band_top_eV": {"+1": 2.78, "0": 2.25, "-1": 3.73}, "formation_energy_with_fermi_level_in_mid_gap_eV": 1.23, "growth_for_these_energies": {"favours_the_defect": "most", "chemical_potentials_from_elements_at_0_K_eV": {"Si": -6.86, "As": -1.85}, "in_equilibrium_with": ["O₂ gas at 1000 K and 1 bar", "solid Ba₂As₂O₇ from the Materials Project", "solid SiO₂ from the Materials Project"]}, "unpaired_electrons": {"0": 1, "-1": 0}, "capture_of_a_carrier": {"charge_before": 0, "captures": "electron", "zero_phonon_line_eV": 3.53, "relaxation_energy_eV": 1.76, "mean_phonon_energy_meV": 77, "huang_rhys_factor": 22.8, "classical_barrier_to_nonradiative_capture_eV": 0.44, "emission_peak_if_radiative_eV": 1.76, "emission_width_at_300_K_eV": 0.91}}, "ground_state": {"method": "r²SCAN", "program": "our DFT code", "energy_above_hull_meV_per_atom": 10, "magnetic_order": "none"}, "notes_on_the_results": {"notes": ["Charges from +1 to −1 were calculated, in a supercell of 72 atoms whose images lie 9.8 Å apart. There, at one mean-value k-point, away from Γ, VASP relaxed ten defect structures with PBEsol, and then, with r²SCAN, the best at each charge that the defect held. A relaxation stops, often at its first step in the second functional, once it is predicted to gain under 4 meV more in the first or 8 meV in the second, and that gain is counted. One that runs out of steps may have up to 50 meV left. The size correction (after Kumagai and Oba) uses a static permittivity of 9.1 to 10.0 by axis. Of two sites it is on the one that is lowest at a charge of −1, by 0.06 eV in PBEsol. Its other charges were started only there, and on another site its levels may differ.", "Aligned by the mean electrostatic potential, HSE06's valence-band top lies 0.79 eV below r²SCAN's, and its conduction-band bottom 0.42 eV above r²SCAN's, whose gap is 3.80 eV with the supercell's settings. Unless it is said below, a deep level stays put while those edges move, so its depth changes by that edge's shift.", "At the level (0/−1) the hole is localised on a pair of O that were 2.35 Å apart. Its energy is taken from the orbital that it empties, in the distorted cell with that orbital filled, since r²SCAN would spread it out, and moves with the valence-band top from r²SCAN to HSE06. It isn't known whether the defect can turn positive, since no starting structure put a second hole into the first one's distortion.", "At a charge of −1, it has 6 O at 1.78 to 1.85 Å, where As had 6 O at 1.82 to 1.89 Å. At a charge of 0 the defect has the localised hole. It is shared by two O, which close from 2.35 to 2.09 Å and hold 47% of its orbital each.", "At a charge of 0 the defect can capture an electron from the conduction-band bottom, which frees 3.53 eV. The atoms then move, by 2.6 amu^½ Å in mass-weighted distance, and give 1.76 eV to phonons, so the emission peaks at 1.76 eV. Of that relaxation, 0.40 eV is the correction for the cell's size, mostly for the ions' polarisation beyond it. The motion and its forces are only those within the cell. By the forces that set off that motion, the phonons' mean energy is 77 meV, and so the Huang–Rhys factor is 23. That makes the band 0.87 eV wide at half its height in the cold, and 0.91 eV at 300 K. The two states' parabolas cross 0.44 eV up, which is the classical barrier to capture without light. Any error in HSE06's gap passes into these energies. Stiff modes rule the phonons' mean energy, so the Huang–Rhys factor is a lower bound. The electron is taken from its band's edge, though by this method it first traps itself in this crystal, by 0.84 eV, which would lower the zero-phonon line by as much. In our tests in GaN, this method's emission peaks were 0.15 to 0.9 eV too low.", "By this method a hole also traps itself in the perfect crystal, by 0.88 eV, so no more than the rest of its depth binds it to the defect.", "O₂ is taken as no richer than at 1000 K and 1 bar, and all else is at 0 K. With the Fermi level less than 1.27 eV below the conduction-band bottom its energy is below zero, so it would form until it had pushed the Fermi level back.", "Only the nearest neighbours are listed, so longer bonds may be left out. HSE06 often makes so wide a gap too narrow, by a few tenths of an eV or, in the widest, by over 2 eV, so levels may lie further from one edge or both than is given, and one just inside the true gap may be missed. The edges' error also passes into the formation energies of charged states, and of those with a shallow or localised carrier.", "The remaining notes are on the crystal's structure and ground state.", "The crystal lies 10 meV per atom above another structure of this formula, one built by analogy with a form of SrAs₂O₆, in space group P6_3/mcm."]}, "run_times": {"this_property": ["Our DFT code, r²SCAN single point (18 atoms, 36 k-points): 9 s on 4 vCPUs (AMD EPYC).", "Our DFT code, HSE06 single point (18 atoms, 24 k-points): 38 s on 16 vCPUs (AMD EPYC).", "Our DFT code, r²SCAN single point with band energies (18 atoms, 72 k-points, bands at 4 k-points): 16 s on 4 vCPUs (AMD EPYC).", "Our DFT code, r²SCAN DFPT Γ-point phonons, permittivity and Born charges with their ground state (18 atoms, 36 k-points, further k-points of its own for the field's response): 40 s on 16 vCPUs (AMD EPYC).", "pydefect, finite-size charge corrections, 16 runs: 2 to 4 s each on 4 vCPUs, summing to 38 s.", "Its runs, timed or not, include those on the perfect crystal, and any on an element, but not those behind its hull of competing phases."]}}